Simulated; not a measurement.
{"formula": "La8Rh3IrAu4", "space_group": "R-3m", "property": "relaxed structure and formation energy", "method": {"name": "r²SCAN", "program": "our DFT code", "known_error": "On alloys and other crystals with few anions or none in our tests, it missed measured formation enthalpies by 0.05 eV per atom and volumes by 1.5% on average. Its competing phases and elements may have used any of our builds. Put on one zero, their energies agreed within 0.13 meV per atom in nine of ten, but about one magnetic run in fifty ended in another state."}, "notes": ["A learned potential took the relaxation's first steps, and DFT finished it. No distortion of lower symmetry was looked for, except any that an order of spins or orbitals brings, so the crystal may be unstable against one.", "The values with spin–orbit coupling rest on a further run, with no atom moved. All the others leave it out. In our tests on six compounds, our DFT code and VASP differed by 0.01 eV per atom on average in the coupling's effect on the formation energy.", "The hull is built from a list of measured and predicted phases of these elements, in the same method. Most of those were relaxed by a learned potential and then loosely by DFT, which in a few left the potential's cell as it was.", "In our tests the cohesive energies of 22 transition metals missed by 0.4 eV per atom on average, and a compound carries its elements' errors in proportion.", "The states at the Fermi level are averaged over about 0.1 eV.", "A label such as La1 counts that element's sites, in the structure's order.", "The formation energy is relative to double hcp La, fcc Rh, fcc Ir and fcc Au.", "Our list of phases has no other structure of this formula, so none was compared."], "structure": {"cell": {"a": 8.424, "c": 21.677}, "sites": [["La", "6c", 0, 0, 0.2397], ["La", "18h", 0.1661, 0.8339, 0.573], ["Rh", "9d", 0.5, 0, 0.5], ["Ir", "3b", 0, 0, 0.5], ["Au", "3a", 0, 0, 0], ["Au", "9e", 0.5, 0, 0]], "relaxed_in": "r²SCAN", "before_relaxation": {"source": "a calculated one from the Alexandria database", "space_group": "R-3m", "cell": {"a": 8.45, "c": 21.791}, "sites": [["La", "6c", 0, 0, 0.2398], ["La", "18h", 0.1659, 0.8341, 0.5731], ["Rh", "9d", 0.5, 0, 0.5], ["Ir", "3b", 0, 0, 0.5], ["Au", "3a", 0, 0, 0], ["Au", "9e", 0.5, 0, 0]]}}, "values": {"formation_energy_eV_per_atom": -0.827, "energy_above_hull_meV_per_atom": 39, "cohesive_energy_eV_per_atom": 5.11, "band_gap_eV": 0.0, "states_at_fermi_level_per_eV_per_atom": 0.47, "unenhanced_sommerfeld_coefficient_mJ_per_K2_per_mol_of_atoms": 1.11, "density_g_per_cm3": 8.97, "volume_Å3_per_atom": 27.75, "magnetic_order": "none", "formation_energy_with_spin_orbit_eV_per_atom": -0.815, "band_gap_with_spin_orbit_eV": 0.0, "states_at_fermi_level_with_spin_orbit_per_eV_per_atom": 0.43, "dimensions_of_bonding": 3, "is_polar": false, "nearest_neighbours_Å": {"La–Ir": 2.89, "La–Rh": 2.9, "La–Au": 3.16}, "neighbours": {"La1": "3 Rh at 2.90 Å and 3 Au at 3.17 Å", "La2": "1 Ir at 2.89 Å, 2 Rh at 2.91 Å and 3 Au (2 at 3.16 and 1 at 3.17 Å)", "Rh": "6 La (2 at 2.90 and 4 at 2.91 Å) [octahedron, angles 87 to 93°]", "Ir": "6 La at 2.89 Å [octahedron]", "Au1": "6 La at 3.17 Å [octahedron, angles 83 to 97°]", "Au2": "6 La (4 at 3.16 and 2 at 3.17 Å) [octahedron, angles 83 to 97°]"}, "shortest_distances_of_other_pairs_Å": {"La–La": 3.99}, "lowest_mixture_of_other_formulas": [{"formula": "LaAu", "space_group": "Cmcm", "share_of_atoms": 0.375, "formation_energy_eV_per_atom": -0.9, "structure_is_from": "the Materials Project"}, {"formula": "LaRh", "space_group": "P6_3/mmc", "share_of_atoms": 0.375, "formation_energy_eV_per_atom": -0.812, "structure_is_from": "Alexandria"}, {"formula": "La2IrAu", "space_group": "C2/m", "share_of_atoms": 0.25, "formation_energy_eV_per_atom": -0.896, "structure_is_from": "our own calculations"}], "energy_above_that_mixture_meV_per_atom": 39}, "notes_on_the_results": {"notes": ["No lower state came from starting with parallel spins."]}, "run_times": {"relaxation_and_ground_state": ["The learned potential PET-MAD, first guess at the structure, which DFT may not use (16 atoms): 13 s on 4 vCPUs (AMD EPYC).", "Our DFT code, r²SCAN single point, 2 runs (16 atoms): 35 s (3×3×3 k-mesh, spin-polarised) and 35 s (108 k-points, light settings) on 4 vCPUs (Intel Xeon).", "Our DFT code, r²SCAN single point, 3 runs (16 atoms): from 25 s (108 k-points, spin-polarised, light settings) to 54 s (8×8×8 k-mesh) on 16 vCPUs (Intel Xeon), summing to 1.8 min.", "Our DFT code, r²SCAN relaxation (16 atoms, 108 k-points, 5 steps): 29 s on 16 vCPUs (Intel Xeon).", "Our DFT code, r²SCAN single point with band energies (16 atoms, 5×5×5 k-mesh, bands at 65 k-points): 38 s on 16 vCPUs (Intel Xeon).", "Our DFT code, r²SCAN single point with density of states (16 atoms, 50 k-points, 400-point k-mesh for the density of states): 25 s on 16 vCPUs (Intel Xeon).", "Our DFT code, r²SCAN+SOC single point with density of states (16 atoms, 50 k-points, 400-point k-mesh for the density of states): 78 s on 16 vCPUs (Intel Xeon).", "Together these used 79 vCPU-minutes."]}}